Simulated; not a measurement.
{"formula": "Sc3In", "space_group": "Pmmn", "property": "magnetic ground state among collinear orders", "method": {"name": "r²SCAN", "program": "dft", "known_error": "On metals with no moment on V to Ni or in an f shell in our tests, it told rightly whether a magnet has a net moment or is an antiferromagnet in 4 of 7, gave moments to 7 of 18 that have no magnetic order, and made weak magnets' moments several times too large. Its competing phases and elements may have used any of our builds. Put on one zero, their energies agreed within 0.13 meV per atom in nine of ten, but about one magnetic run in fifty ended in another state."}, "notes": ["The moments are spins alone, and a site's is that within a sphere whose radius is about 0.4 of its atom's shortest bond.", "A label such as Sc1 counts that element's sites, in the structure's order.", "The polarisation is averaged over about 0.1 eV.", "r²SCAN can give a metal moments that are too large, or that the real one lacks, and can choose the wrong order."], "caution": "Some of these results are doubtful; see the notes after them.", "values": {"magnetic_order": "ferromagnetic", "kind_of_order_is_decided_in_this_method": true, "net_moment_μB_per_formula_unit": 1.92, "magnetisation_T": 0.24, "site_moments_μB": {"Sc1": 0.45, "Sc2": 0.43, "In": -0.06}, "spin_polarisation_at_fermi_level_percent": 18, "list_of_orders": [{"order": "parallel spins", "energy_meV_per_magnetic_atom": 0}, {"order": "spins opposed in all of the Sc2–Sc2 pairs at 3.16 Å, none at 3.18 Å and none at 4.67 Å", "energy_meV_per_magnetic_atom": 12.8}, {"order": "spins opposed in half of the Sc2–Sc2 pairs at 3.16 Å, all at 3.18 Å and half at 4.67 Å (0.3 μB on Sc)", "energy_meV_per_magnetic_atom": 19.0}, {"order": "spins opposed in half of the Sc2–Sc2 pairs at 3.16 Å, none at 3.18 Å and half at 4.67 Å (0.3 μB on Sc)", "energy_meV_per_magnetic_atom": 19.5}]}, "measured": ["Measured on Sc3In (P63/mmc): saturation moment per atom 0.038 μB (approximate).", "Measured on Sc3In (P63/mmc): saturation moment per atom 0.03 μB.", "Measured on Sc3In (hexagonal, P63/mmc): saturation moment per atom 0.045 μB."], "structure": {"origin_choice": 2, "cell": {"a": 5.174, "b": 6.292, "c": 5.7}, "sites": [["Sc", "2a", 0.25, 0.25, 0.139], ["Sc", "4e", 0.25, 0.0029, 0.6586], ["In", "2b", 0.25, 0.75, 0.1676]], "relaxed_in": "r²SCAN", "starting_structure": "a calculated one from the Open Quantum Materials Database"}, "ground_state": {"method": "r²SCAN", "program": "dft", "energy_above_hull_meV_per_atom": 36}, "notes_on_the_results": {"notes": ["By their coarse meshes of k-points, the list's energies can be several meV off.", "The crystal lies 36 meV per atom above another structure of this formula, a measured one (COD 2310365) in space group P6_3/mmc.", "This is the lowest state found from 20 collinear starts. The list's distances and energies, per Sc, are from rougher runs with fewer k-points, on the structure relaxed from parallel spins. With the two compared states relaxed and with the full k-points, the best other state lies 11.9 meV per Sc higher. The list leaves out further states, from +21 up."]}}